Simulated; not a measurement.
{"formula": "Ca3SbP", "space_group": "C2/m", "property": "orbital make-up of the electronic states", "method": {"name": "r²SCAN+rVV10, with Löwdin's projections of the states", "program": "our DFT code", "known_error": "In our tests on 61 crystals, our DFT code and VASP agreed within 0.05 eV on a centre and 1 point on a share nine times in ten, but another choice of orbitals often changes a share by 10 to 60% of itself, and typically moves a centre by 0.1 eV, or by 0.3 for an early metal's d and 0.7 for a metal's p."}, "notes": ["Our DFT code projects the states on free atoms' orbitals, made orthogonal by Löwdin's method, and our own script averages over energy, so counts and shares are approximate.", "A shell's centre is the mean energy of the middle 80% of its filled states, over all its element's atoms, and its marks are the means around their 10% and 90% points. Its count includes its share of the bonds, so a formally empty shell has one too.", "Energies are from the valence-band top, and states are counted down to −17 eV. A shell may have gaps between its marks, so its centre is a mean and needn't be a level. Weight in a distant band can pull a mark far out, and the centre too.", "The shares of the highest filled and the lowest empty state are means over any states that are degenerate with them. Those within 0.3 eV can differ, since a flatter band nearby can outweigh that state.", "The rest of the states lies in shells that aren't named, such as most elements' outer s, or in no orbital, as between the atoms. Most metals' empty p shells aren't projected on, so their neighbours' counts and shares take in part of that weight.", "The empty d shell of Ca is projected on for the shares, and not for the counts.", "The d shell of Ca is wide enough to take in part of the neighbours' states, so its weight in the filled states can be too high.", "These states are calculated without spin–orbit coupling, which would split Sb 5p.", "The remaining notes are on the crystal's structure and ground state.", "Without spin–orbit coupling, a narrow gap in r²SCAN+rVV10 of a compound of Sb, Te, Hg or Tl can be too wide as well as too narrow."], "caution": "The crystal's structure or ground state is in some doubt; see the notes after the results.", "values": {"filled_shells": {"Sb 5s": {"electrons_per_atom": 1.8, "centre_eV": -8.61, "lower_mark_eV": -8.8, "upper_mark_eV": -7.8}, "Sb 5p": {"electrons_per_atom": 4.9, "centre_eV": -1.71, "lower_mark_eV": -3.0, "upper_mark_eV": -0.9}, "P 3p": {"electrons_per_atom": 4.9, "centre_eV": -1.81, "lower_mark_eV": -2.9, "upper_mark_eV": -0.9}}, "shares_within_0.3_eV_of_the_valence_band_top_percent": {"P 3p": 45, "Sb 5p": 37, "Ca 3d": 15, "Sb 5s": 1, "the rest": 3}, "shares_within_0.3_eV_of_the_conduction_band_bottom_percent": {"Ca 3d": 74, "P 3p": 4, "Sb 5p": 3, "the rest": 19}, "shares_of_the_highest_filled_state_percent": {"P 3p": 46, "Sb 5p": 41, "Ca 3d": 11, "Sb 5s": 1, "the rest": 2}, "shares_of_the_lowest_empty_state_percent": {"Ca 3d": 70, "P 3p": 3, "Sb 5p": 3, "the rest": 23}}, "structure": {"cell": {"a": 15.674, "b": 4.738, "c": 8.159, "beta": 112.72}, "sites": [["Ca", "2a", 0, 0, 0], ["Ca", "2c", 0, 0, 0.5], ["Ca", "4i", 0.2533, 0, 0.3198], ["Ca", "4i", 0.3567, 0, 0.041], ["Sb", "4i", 0.4081, 0, 0.7066], ["P", "4i", 0.1639, 0, 0.8139]], "relaxed_in": "r²SCAN+rVV10", "starting_structure": "a calculated one from the Alexandria database"}, "ground_state": {"method": "r²SCAN+rVV10", "program": "our DFT code", "energy_above_hull_meV_per_atom": 47, "magnetic_order": "none"}, "notes_on_the_results": {"notes": ["The remaining notes are on the crystal's structure and ground state.", "The crystal lies 47 meV per atom above another structure of this formula, one from Alexandria in space group Pnma."]}, "run_times": {"this_property": ["Our DFT code, r²SCAN+rVV10 single point with density of states, 2 runs (10 atoms, 144 k-points, 1,152-point k-mesh for the density of states): 34 to 54 s each on 16 vCPUs.", "Of these, the runs added for the analysis of the shells (methods run: r²SCAN+rVV10) used 14 vCPU-minutes.", "Of these, the runs added for the analysis of the band edges (methods run: r²SCAN+rVV10) used 9.1 vCPU-minutes.", "A calculation may also rest on runs that weren't added for it."]}}